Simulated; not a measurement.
{"formula": "CsBr3", "space_group": "Pnma", "property": "shifts of the vibrations at Γ with pressure", "method": {"name": "harmonic modes at Γ, from force constants by displacements in r²SCAN+rVV10, in cells with 2% less and more volume, with the shape and atoms relaxed", "program": "The DFT code, with our own scripts for the modes and their slopes", "known_error": "In our tests on 14 insulators without moments, half of 62 measured slopes, all under 10 cm⁻¹ per GPa, were met within 0.4, and nine in ten within 1.1."}, "notes": ["A Grüneisen parameter is −d ln ν/d ln V, and a slope is that times the frequency over the bulk modulus, both at zero pressure and 0 K.", "Under 50 cm⁻¹ neither a Grüneisen parameter nor a slope counts as a value, since a small error in the forces can change them much.", "In our tests, two codes' Grüneisen parameters differed by up to 0.15 for lines above 170 cm⁻¹, and mostly by up to 0.4 for those from 90 to 150, and none under 90 was compared. For a line near 90 cm⁻¹ that pressure softens fast, they were −5.9 and −4.4.", "Polar modes are taken at their transverse frequencies.", "The remaining notes are on the crystal's structure and ground state.", "The gap of a halide in r²SCAN+rVV10 is typically 25 to 35% too narrow, by our tests."], "caution": "Some of these results are doubtful; see the notes after them.", "values": {"highest_mode_slope_cm-1_per_GPa": 4.7, "highest_mode_gruneisen_parameter": 0.27, "least_gruneisen_parameter_of_modes_from_50_cm-1": 0.19, "modes": [{"frequency_cm-1": 19, "symmetry": "Au", "allowed_in": "neither Raman nor infrared", "gruneisen_parameter": null, "slope_cm-1_per_GPa": null, "kinetic_energy_and_motion": "Cs 51%, Br 49%"}, {"frequency_cm-1": 27, "symmetry": "B3g", "allowed_in": "Raman", "gruneisen_parameter": null, "slope_cm-1_per_GPa": null, "kinetic_energy_and_motion": "Cs 52%, Br 48%"}, {"frequency_cm-1": 27, "symmetry": "B1g", "allowed_in": "Raman", "gruneisen_parameter": null, "slope_cm-1_per_GPa": null, "kinetic_energy_and_motion": "Cs 51%, Br 49%"}, {"frequency_cm-1": 31, "symmetry": "B1u", "allowed_in": "infrared", "gruneisen_parameter": null, "slope_cm-1_per_GPa": null, "kinetic_energy_and_motion": "Br 61%, Cs 39%; shifts Br₃ groups"}, {"frequency_cm-1": 32, "symmetry": "B2g", "allowed_in": "Raman", "gruneisen_parameter": null, "slope_cm-1_per_GPa": null, "kinetic_energy_and_motion": "Br 96%; shifts Br₃ groups"}, {"frequency_cm-1": 37, "symmetry": "Ag", "allowed_in": "Raman", "gruneisen_parameter": null, "slope_cm-1_per_GPa": null, "kinetic_energy_and_motion": "Cs 52%, Br 48%"}, {"frequency_cm-1": 37, "symmetry": "Ag", "allowed_in": "Raman", "gruneisen_parameter": null, "slope_cm-1_per_GPa": null, "kinetic_energy_and_motion": "Br 58%, Cs 42%; shifts Br₃ groups"}, {"frequency_cm-1": 39, "symmetry": "B2g", "allowed_in": "Raman", "gruneisen_parameter": null, "slope_cm-1_per_GPa": null, "kinetic_energy_and_motion": "Cs 56%, Br 44%"}, {"frequency_cm-1": 41, "symmetry": "B1g", "allowed_in": "Raman", "gruneisen_parameter": null, "slope_cm-1_per_GPa": null, "kinetic_energy_and_motion": "Br 99%; turns Br₃ groups"}, {"frequency_cm-1": 42, "symmetry": "Au", "allowed_in": "neither Raman nor infrared", "gruneisen_parameter": null, "slope_cm-1_per_GPa": null, "kinetic_energy_and_motion": "Br 99%"}, {"frequency_cm-1": 42, "symmetry": "B3g", "allowed_in": "Raman", "gruneisen_parameter": null, "slope_cm-1_per_GPa": null, "kinetic_energy_and_motion": "Br 100%"}, {"frequency_cm-1": 45, "symmetry": "B3u", "allowed_in": "infrared", "gruneisen_parameter": null, "slope_cm-1_per_GPa": null, "kinetic_energy_and_motion": "Br 76%, Cs 24%; shifts Br₃ groups"}, {"frequency_cm-1": 45, "symmetry": "Ag", "allowed_in": "Raman", "gruneisen_parameter": null, "slope_cm-1_per_GPa": null, "kinetic_energy_and_motion": "Br 62%, Cs 38%"}, {"frequency_cm-1": 48, "symmetry": "B2u", "allowed_in": "infrared", "gruneisen_parameter": null, "slope_cm-1_per_GPa": null, "kinetic_energy_and_motion": "Br 80%, Cs 20%; turns Br₃ groups"}, {"frequency_cm-1": 52, "symmetry": "B3u", "allowed_in": "infrared", "gruneisen_parameter": 2.7, "slope_cm-1_per_GPa": 11.6, "kinetic_energy_and_motion": "Cs 74%, Br 26%"}, {"frequency_cm-1": 58, "symmetry": "B1u", "allowed_in": "infrared", "gruneisen_parameter": 2.2, "slope_cm-1_per_GPa": 10.4, "kinetic_energy_and_motion": "Cs 77%, Br 23%"}, {"frequency_cm-1": 60, "symmetry": "B2g", "allowed_in": "Raman", "gruneisen_parameter": 2.4, "slope_cm-1_per_GPa": 11.6, "kinetic_energy_and_motion": "Cs 87%"}, {"frequency_cm-1": 64, "symmetry": "Ag", "allowed_in": "Raman", "gruneisen_parameter": 2.2, "slope_cm-1_per_GPa": 11.8, "kinetic_energy_and_motion": "Br 72%, Cs 28%"}, {"frequency_cm-1": 65, "symmetry": "B3u", "allowed_in": "infrared", "gruneisen_parameter": 2.1, "slope_cm-1_per_GPa": 11.2, "kinetic_energy_and_motion": "Br 65%, Cs 35%"}, {"frequency_cm-1": 65, "symmetry": "B1u", "allowed_in": "infrared", "gruneisen_parameter": 2.3, "slope_cm-1_per_GPa": 12.4, "kinetic_energy_and_motion": "Br 77%, Cs 23%"}, {"frequency_cm-1": 68, "symmetry": "B2g", "allowed_in": "Raman", "gruneisen_parameter": 2.3, "slope_cm-1_per_GPa": 13.0, "kinetic_energy_and_motion": "Br 65%, Cs 35%"}, {"frequency_cm-1": 77, "symmetry": "B2g", "allowed_in": "Raman", "gruneisen_parameter": 2.1, "slope_cm-1_per_GPa": 13.4, "kinetic_energy_and_motion": "Br 88%"}, {"frequency_cm-1": 78, "symmetry": "B1u", "allowed_in": "infrared", "gruneisen_parameter": 2.0, "slope_cm-1_per_GPa": 12.8, "kinetic_energy_and_motion": "Br 86%"}, {"frequency_cm-1": 81, "symmetry": "B3u", "allowed_in": "infrared", "gruneisen_parameter": 2.0, "slope_cm-1_per_GPa": 13.8, "kinetic_energy_and_motion": "Br 79%, Cs 21%; turns Br₃ groups"}, {"frequency_cm-1": 81, "symmetry": "Ag", "allowed_in": "Raman", "gruneisen_parameter": 1.8, "slope_cm-1_per_GPa": 12.3, "kinetic_energy_and_motion": "Br 75%, Cs 25%"}, {"frequency_cm-1": 84, "symmetry": "B2u", "allowed_in": "infrared", "gruneisen_parameter": 2.0, "slope_cm-1_per_GPa": 14.1, "kinetic_energy_and_motion": "Br 55%, Cs 45%"}, {"frequency_cm-1": 86, "symmetry": "Au", "allowed_in": "neither Raman nor infrared", "gruneisen_parameter": 2.1, "slope_cm-1_per_GPa": 15.4, "kinetic_energy_and_motion": "Br 53%, Cs 47%"}, {"frequency_cm-1": 87, "symmetry": "B3g", "allowed_in": "Raman", "gruneisen_parameter": 2.1, "slope_cm-1_per_GPa": 15.2, "kinetic_energy_and_motion": "Br 53%, Cs 47%"}, {"frequency_cm-1": 87, "symmetry": "B1g", "allowed_in": "Raman", "gruneisen_parameter": 2.2, "slope_cm-1_per_GPa": 16.2, "kinetic_energy_and_motion": "Br 52%, Cs 48%"}, {"frequency_cm-1": 103, "symmetry": "B3u", "allowed_in": "infrared", "gruneisen_parameter": 1.0, "slope_cm-1_per_GPa": 8.7, "kinetic_energy_and_motion": "Br 92%; bends Br₃ groups"}, {"frequency_cm-1": 105, "symmetry": "Au", "allowed_in": "neither Raman nor infrared", "gruneisen_parameter": 0.5, "slope_cm-1_per_GPa": 4.7, "kinetic_energy_and_motion": "Br 100%; bends Br₃ groups"}, {"frequency_cm-1": 107, "symmetry": "B2u", "allowed_in": "infrared", "gruneisen_parameter": 0.5, "slope_cm-1_per_GPa": 4.8, "kinetic_energy_and_motion": "Br 100%; bends Br₃ groups"}, {"frequency_cm-1": 108, "symmetry": "Ag", "allowed_in": "Raman", "gruneisen_parameter": 1.3, "slope_cm-1_per_GPa": 11.7, "kinetic_energy_and_motion": "Br 86%; bends Br₃ groups"}, {"frequency_cm-1": 109, "symmetry": "B3g", "allowed_in": "Raman", "gruneisen_parameter": 0.8, "slope_cm-1_per_GPa": 7.5, "kinetic_energy_and_motion": "Br 99%; bends Br₃ groups"}, {"frequency_cm-1": 109, "symmetry": "B1g", "allowed_in": "Raman", "gruneisen_parameter": 0.8, "slope_cm-1_per_GPa": 7.5, "kinetic_energy_and_motion": "Br 100%; bends Br₃ groups"}, {"frequency_cm-1": 112, "symmetry": "B2g", "allowed_in": "Raman", "gruneisen_parameter": 1.0, "slope_cm-1_per_GPa": 8.9, "kinetic_energy_and_motion": "Br 94%; bends Br₃ groups"}, {"frequency_cm-1": 113, "symmetry": "B1u", "allowed_in": "infrared", "gruneisen_parameter": 1.0, "slope_cm-1_per_GPa": 9.6, "kinetic_energy_and_motion": "Br 90%; bends Br₃ groups"}, {"frequency_cm-1": 143, "symmetry": "Ag", "allowed_in": "Raman", "gruneisen_parameter": 0.2, "slope_cm-1_per_GPa": 2.9, "kinetic_energy_and_motion": "Br 100%; stretches Br–Br"}, {"frequency_cm-1": 149, "symmetry": "B1u", "allowed_in": "infrared", "gruneisen_parameter": 0.2, "slope_cm-1_per_GPa": 3.1, "kinetic_energy_and_motion": "Br 100%; stretches Br–Br"}, {"frequency_cm-1": 151, "symmetry": "B3u", "allowed_in": "infrared", "gruneisen_parameter": 0.2, "slope_cm-1_per_GPa": 2.8, "kinetic_energy_and_motion": "Br 100%; stretches Br–Br"}, {"frequency_cm-1": 151, "symmetry": "B2g", "allowed_in": "Raman", "gruneisen_parameter": 0.2, "slope_cm-1_per_GPa": 2.7, "kinetic_energy_and_motion": "Br 100%; stretches Br–Br"}, {"frequency_cm-1": 194, "symmetry": "Ag", "allowed_in": "Raman", "gruneisen_parameter": 0.26, "slope_cm-1_per_GPa": 4.2, "kinetic_energy_and_motion": "Br 100%; stretches Br–Br antisymmetrically"}, {"frequency_cm-1": 203, "symmetry": "B1u", "allowed_in": "infrared", "gruneisen_parameter": 0.21, "slope_cm-1_per_GPa": 3.6, "kinetic_energy_and_motion": "Br 100%; stretches Br–Br antisymmetrically"}, {"frequency_cm-1": 207, "symmetry": "B2g", "allowed_in": "Raman", "gruneisen_parameter": 0.19, "slope_cm-1_per_GPa": 3.2, "kinetic_energy_and_motion": "Br 99%; stretches Br–Br antisymmetrically"}, {"frequency_cm-1": 210, "symmetry": "B3u", "allowed_in": "infrared", "gruneisen_parameter": 0.27, "slope_cm-1_per_GPa": 4.7, "kinetic_energy_and_motion": "Br 99%; stretches Br–Br antisymmetrically"}], "bulk_modulus_GPa": 12, "percent_change_of_axes_for_1_percent_of_volume": {"a": 0.36, "b": 0.42, "c": 0.21}}, "structure": {"cell": {"a": 9.818, "b": 6.451, "c": 9.57}, "sites": [["Cs", "4c", 0.1837, 0.25, 0.0406], ["Br", "4c", 0.1206, 0.25, 0.5604], ["Br", "4c", 0.3237, 0.25, 0.3778], ["Br", "4c", 0.4361, 0.25, 0.7593]], "relaxed_in": "r²SCAN+rVV10", "starting_structure": "a calculated one from the Materials Project"}, "ground_state": {"method": "r²SCAN+rVV10", "program": "dft", "energy_above_hull_meV_per_atom": 0, "magnetic_order": "none"}, "notes_on_the_results": {"notes": ["The lowest frequency is too near zero to tell whether the crystal would distort, since for such a vibration a real one under 20 cm⁻¹ can't be told from an imaginary one.", "A separate calculation of its harmonic spectrum, by frozen waves, found no imaginary mode at its own wavevectors."]}, "run_times": {"this_property": ["r²SCAN+rVV10 relaxation in a fixed cell, 6 runs (16 atoms, 72 k-points): from 9 s (1 step) to 40 s (5 steps) on 16 vCPUs (AMD EPYC), summing to 1.8 min.", "r²SCAN+rVV10 finite-difference Γ-point phonons with their ground state, 3 runs (16 atoms, 24 k-points): 64 s to 2.2 min each on 16 vCPUs, summing to 5.0 min.", "Together these used 1.8 vCPU-hours."]}}